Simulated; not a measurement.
{"material": "amorphous Hf₅₃Ba₃₅Zr₁₂ oxide", "nominal_atomic_percent": {"Ba": 13.21, "Hf": 20.0, "O": 62.26, "Zr": 4.53}, "how_its_cells_were_made": "The learned potential PET-MAD-S 1.6 cooled 6 melts of about 100 atoms (starting temperature 4200 to 4500 K) at 92 to 99 K/ps, with its pressure corrected to DFT's, to 45% of their starting temperature, and then to 300 K in a few ps. VASP, in r²SCAN+rVV10 without spin, then relaxed each glass's atoms and volume at 0 K. Springs kept the hot anions from pairing. So fast a quench leaves more disorder than a real glass has, and the composition may really crystallise or unmix.", "cell": "Number 5 of 6. One cell's values scatter about the glass's.", "atoms_in_the_cell": {"Ba": 13, "Hf": 20, "O": 63, "Zr": 5}, "structure": {"method": "A learned potential's quench, last relaxed in r²SCAN+rVV10 by our DFT code.", "cubic_cell_side_angstrom": 11.746, "positions_angstrom": {"Ba": [[11.21, 6.33, 7.61], [3.18, 0.41, 1.19], [9.08, 7.45, 10.85], [7.13, 5.59, 7.08], [0.57, 1.72, 6.89], [10.83, 10.78, 1.68], [1.84, 7.96, 10.77], [6.59, 11.25, 11.35], [5.8, 3.48, 10.69], [3.24, 0.37, 9.33], [8.88, 6.68, 3.31], [0.06, 3.09, 1.75], [6.39, 9.32, 4.04]], "Hf": [[6.68, 3.82, 3.79], [3.29, 6.51, 7.5], [10.68, 9.2, 5.07], [3.69, 0.18, 5.48], [6.31, 11.37, 7.49], [8.22, 2.34, 7.46], [0.92, 5.31, 4.57], [9.32, 0.27, 4.89], [11.45, 1.04, 10.56], [0.39, 7.54, 2.13], [6.12, 8.53, 8.88], [5.58, 7.64, 0.85], [4.55, 3.0, 7.02], [6.03, 0.78, 3.39], [3.05, 8.77, 2.57], [4.55, 6.12, 4.45], [9.82, 3.79, 9.85], [3.32, 5.12, 1.55], [0.5, 9.78, 8.28], [8.51, 8.99, 7.07]], "O": [[5.26, 10.38, 8.95], [6.35, 3.23, 7.85], [5.66, 11.48, 5.28], [4.9, 5.76, 0.47], [1.38, 9.45, 1.75], [7.28, 7.92, 1.74], [7.32, 0.9, 8.84], [7.89, 10.08, 8.84], [3.49, 3.38, 8.7], [8.46, 4.87, 10.68], [1.66, 5.99, 6.28], [8.59, 4.23, 3.2], [1.11, 2.16, 9.58], [2.23, 5.91, 9.06], [10.83, 4.88, 5.35], [6.36, 8.32, 10.84], [5.61, 11.21, 2.09], [4.8, 1.21, 11.16], [7.83, 3.21, 5.48], [2.8, 5.3, 3.69], [11.35, 8.35, 9.21], [1.7, 10.22, 9.77], [11.67, 5.7, 2.82], [8.14, 0.28, 6.65], [9.5, 7.62, 5.95], [4.31, 4.96, 6.28], [9.92, 1.9, 6.14], [6.47, 2.41, 2.41], [2.28, 4.49, 11.66], [4.72, 0.89, 7.28], [4.87, 4.5, 3.02], [2.29, 10.91, 6.51], [2.47, 8.35, 7.73], [2.8, 3.1, 2.03], [11.56, 4.71, 9.62], [10.71, 8.51, 3.24], [2.31, 6.9, 1.53], [1.7, 7.89, 4.01], [0.61, 0.69, 0.5], [11.49, 11.69, 8.71], [0.42, 8.81, 6.33], [10.52, 2.61, 11.35], [3.43, 10.01, 4.2], [9.79, 11.44, 10.79], [4.03, 7.6, 5.71], [10.15, 10.13, 7.35], [5.07, 6.93, 8.42], [3.77, 1.04, 3.62], [2.96, 2.08, 5.91], [6.52, 9.33, 6.81], [4.67, 7.44, 2.9], [6.54, 5.85, 4.53], [9.09, 4.12, 7.94], [7.91, 0.14, 3.55], [9.71, 1.85, 8.93], [1.24, 3.36, 4.39], [11.07, 11.08, 4.55], [5.29, 2.75, 4.95], [8.76, 9.91, 5.12], [7.92, 7.57, 8.42], [10.21, 1.78, 3.56], [11.16, 7.7, 0.5], [4.15, 9.06, 0.87]], "Zr": [[2.39, 8.9, 5.73], [9.72, 3.36, 4.65], [9.33, 11.52, 8.83], [3.3, 3.07, 3.95], [1.81, 4.1, 9.82]]}}, "density": {"method": "The volume that VASP's r²SCAN+rVV10 gave after the learned potential's quench.", "known_error": "It was 4% from the measured density (root mean square) in 45 oxide glasses and dense films.", "g_per_cm3": 6.99}, "thermal_conductivity": {"method": "Calculated by the harmonic theory of Allen and Feldman, in r²SCAN+rVV10 without spin, by our plane-wave PAW DFT code. That relaxed the cell's atoms again at its volume, to 0.003 eV/Å, and found its force constants by perturbation theory, at 500 eV and Γ. They were interpolated to 4×4×4 wavevectors, with the long-ranged forces of the Born charges. A mode's diffusivity sums its couplings to the others by the heat flux, and we gave that sum's delta function a Gaussian's standard deviation of 0.93 meV, which is four spacings of the lower half of the modes. The modes have Bose–Einstein statistics, and the structure is frozen at every temperature. Anharmonicity, the long free paths of sound waves, any electrons' heat and a film's interfaces are left out.", "known_error": "It usually reads low, and it failed its check on films. For about 55 bulk oxide glasses at room temperature, it gave a median 0.8 of the measured value, and 0.65 to 1.1 for eight in ten. About a quarter of those were measured as diffusivities, which we multiplied by our own heat capacities. For 19 oxide and nitride films the median was 0.8 too, but that range was 0.5 to 1.6, and it predicted the changes between one laboratory's films no better than assuming none. In–Zn and In–Ga–Zn oxides read 0.45 to 0.75, and no oxide of Hf or Zr could be checked. Other temperatures are nearly unchecked, and the cold values can be much lower still, as Si₃N₄'s was at 100 K.", "at_300_k_w_per_m_k": 0.564, "along_x_y_and_z_at_300_k_w_per_m_k": [0.58, 0.573, 0.538], "by_temperature_w_per_m_k": {"100 K": 0.316, "150 K": 0.408, "200 K": 0.477, "250 K": 0.528, "300 K": 0.564, "400 K": 0.608, "500 K": 0.633, "600 K": 0.648}}, "dielectric_response": {"method": "Perturbation theory in r²SCAN+rVV10 by our DFT code, on a shifted 2×2×2 mesh, with the ions' part from the harmonic modes at Γ. One soft mode can dominate that part in a cell.", "known_error": "These weren't themselves checked against measurements. In 356 oxide cells both constants were a median 2% above those of a method in VASP, whose static constant erred by about 25% against measured oxides. That one was 1.6 to 1.8 times too high for five of nine films with much La or Zr, and only 0.4 to 0.6 of the four highest measured constants, those of Nb₂O₅, SrTa₂O₆, LaLuO₃ and a bismuth borate.", "electronic_dielectric_constant": 3.75, "static_dielectric_constant": 16.7, "mean_born_charges_e": {"Ba": 2.78, "Hf": 4.47, "O": -2.35, "Zr": 4.54}}, "run_times": ["r²SCAN+rVV10 relaxation, perturbation theory with a field and Allen–Feldman sums in our DFT code (101 atoms): 977 s on 16 vCPUs (AMD EPYC)."]}